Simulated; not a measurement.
{"formula": "CuGaOS", "space_group": "P2_1/c", "property": "point defect", "of": {"defect": "F on S's site"}, "method": {"name": "r²SCAN supercell at one k-point, searched from several starting structures in PBEsol, corrected for its size, and set against HSE06's band edges", "program": "VASP 6.6.1, with our DFT code for the band edges and the permittivity, and pydefect 0.10.1 for the correction"}, "notes": ["Only the nearest neighbours are listed, so longer bonds may be left out.", "The remaining notes are on the crystal's structure and ground state.", "r²SCAN puts Cu's and Ag's filled d levels too high, so such a compound's gap is typically 0.6 to 1.1 eV too narrow, and can close."], "caution": "Some of these results are doubtful; see the notes after them.", "values": {"host_band_gap_eV": 1.34, "stable_charges": [1, -1], "transition_levels": [{"charges": "+1/-1", "above_valence_band_eV": 1.02, "below_conduction_band_eV": 0.32}], "formation_energy_with_fermi_level_at_valence_band_top_eV": {"+1": 0.48, "-1": 2.51}, "formation_energy_with_fermi_level_in_mid_gap_eV": 1.15, "growth_for_these_energies": {"favours_the_defect": "most", "chemical_potentials_from_elements_at_0_K_eV": {"F": -3.37, "S": -0.67}, "in_equilibrium_with": ["the phases into which the crystal would decompose, in its place", "elemental Cu", "solid Cu₃S₂ (structure by analogy)", "solid CuGaS₂ from the Materials Project", "solid GaF₃ from the Materials Project"]}}, "structure": {"cell": {"a": 8.685, "b": 5.255, "c": 5.884, "beta": 86.36}, "sites": [["Cu", "4e", 0.0231, 0.2452, 0.4938], ["Ga", "4e", 0.3911, 0.0846, 0.6725], ["O", "4e", 0.468, 0.1907, 0.3785], ["S", "4e", 0.1461, 0.5139, 0.2384]], "relaxed_in": "r²SCAN", "starting_structure": "a calculated one from the Open Quantum Materials Database"}, "ground_state": {"method": "r²SCAN", "program": "our DFT code", "energy_above_hull_meV_per_atom": 90, "magnetic_order": "none"}, "notes_on_the_results": {"notes": ["Charges from +1 to −1 were calculated, in a supercell of 64 atoms whose images lie 10.5 Å apart. There, at one mean-value k-point, away from Γ, VASP relaxed twelve defect structures with PBEsol, and then, with r²SCAN, the best at each charge that the defect held. A relaxation stops, often at its first step in the second functional, once it is predicted to gain under 4 meV more in the first or 8 meV in the second, and that gain is counted. One that runs out of steps may have up to 50 meV left. The size correction (after Kumagai and Oba) uses a static permittivity of 8.4 to 11.0 by axis, from our DFT code's perturbation theory with r²SCAN. That functional gives this crystal a direct gap of only 0.44 eV, so the permittivity is a rough one, from a coarse k-mesh that avoids the points of high symmetry.", "Aligned by the mean electrostatic potential, HSE06's valence-band top lies 0.66 eV below r²SCAN's, and its conduction-band bottom 0.23 eV above r²SCAN's, whose gap is 0.45 eV with the supercell's settings. Unless it is said below, a deep level stays put while those edges move, so its depth changes by that edge's shift.", "The level (+1/−1) takes more than one electron at once (negative U), and there the charge 0 lies 0.29 eV higher by a hydrogen-like estimate.", "At a charge of +1, it has 1 Ga at 1.78 Å, where S had 1 Ga at 2.20 Å and 4 Cu at 2.28 to 2.44 Å (of which 4 Cu are now 3.07 to 3.16 Å away), and lies 0.4 Å off the site, and 2 Cu atoms have moved 0.7 to 0.8 Å away from the defect's site. At a charge of −1, it has 1 Ga at 1.95 Å and 1 Cu at 2.15 Å, where S had 1 Ga at 2.20 Å and 4 Cu at 2.28 to 2.44 Å (of which 3 Cu are now 2.89 to 3.44 Å away), and lies 1.8 Å off the site.", "These energies put the crystal 90 meV per atom above its competing phases of other formulas, so it is taken as level with them, which narrows the chemical potentials' range or fixes them.", "F₂ and O₂ are taken as no richer than at 1000 K and 1 bar, and all else is at 0 K. No growth is in equilibrium with so unstable a crystal. Its own atoms' chemical potentials are on average 0.09 eV higher than those that are used, and one element's may be many times that, which would shift the formation energies, but not the levels."], "on_the_method": {"known_error": "Twenty donors' levels were 0.15 eV from measured ones on average, but the seven deeper than 0.1 eV were 0.4 off and the worst 1.4; formation energies were 0.5 eV off for Schottky and Frenkel pairs, nearly all in halides, and a like calculation of neutral oxygen vacancies was 0.8 eV off."}}, "run_times": {"this_property": ["Our DFT code, r²SCAN single point (16 atoms, 36 k-points): 6 s on 4 vCPUs (AMD EPYC 9R45).", "Our DFT code, HSE06 single point (16 atoms, 75 k-points): 1.7 min on 16 vCPUs (Intel Xeon).", "Our DFT code, r²SCAN single point with band energies (16 atoms, 80 k-points, bands at 4 k-points): 20 s on 4 vCPUs (Intel Xeon).", "Our DFT code, r²SCAN DFPT permittivity and Born charges with their ground state (16 atoms, 32 k-points): 90 s on 16 vCPUs (AMD EPYC).", "Our DFT code, r²SCAN DFPT Γ-point phonons with their ground state (16 atoms, 32 k-points): 19 min on 16 vCPUs (Intel Xeon).", "pydefect, finite-size charge corrections, 11 runs: 2 to 4 s each on 4 vCPUs (AMD EPYC), summing to 31 s.", "Its runs, timed or not, include those on the perfect crystal, and any on an element, but not those behind its hull of competing phases."]}}